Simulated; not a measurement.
{"film": "amorphous In–Ga oxide (In:Ga = 1:5)", "defect": "a doubly ionised oxygen vacancy", "series": "Oxygen vacancies in whole cells of amorphous In–Ga–Zn oxides, from film to film", "method": "Plane-wave PAW DFT in our DFT code, at the one k-point (¼, ¼, ¼) and at the film's own fixed lattice. r²SCAN found the structures, with the middle of a smooth cutoff at 330 eV in the searches and then at 540 eV. HSE06, DD-PBE0 and HISS are single points at those structures, at 510 eV. DD-PBE0 has 1/ε∞ = 0.298 of exact exchange, by the film's calculated ε∞, and HISS is a double range-separated hybrid. An even number of electrons was relaxed without spin, and then tested for a lower magnetic state in r²SCAN, but not in the hybrids. \"HSE06, relaxed\" has each structure converged again in HSE06. The search alone was at the k-point (½, ½, ½). A site is named by the metals about its O in the perfect film. A vacancy's site is the O's place that is left over when all O are matched to those by the least movement. The vacancy was relaxed at every O, and again with each near O halfway into it. Further starts came from a learned potential, which relaxed nine hard shakes at every O, and annealed the 16 lowest sites for 16 ps at up to 900 K. The neutral vacancy was relaxed at every O and about the lowest ionised forms, with metals drawn together, but had no anneal of its own, which may raise the level. A neutral form counts only if it keeps its electrons, though one that gives them to the conduction band may lie lower. A minimum or a hop wasn't kept if its atoms that move over 0.5 Å (16 or more, for a neutral form) form a chain across the cell, and so join their own images. A glass can relax for good when it's disturbed. So at low or limiting minima the defect was undone and the film relaxed, and any gain of over 0.05 eV was added back there, and at each minimum that is nearer to that film than to the first. That test can miss a gain, so a low site may still owe some of its depth to one. It can also find a gain that a form hadn't taken, which puts that form too high. A vacancy's O was put back in its own place and in other holes, 24 of them for the lowest sites. A minimum's chain across the cell was counted from the first film. But once the search had ended, up to two refused minima of charge +2 were tested further, if they lay over 0.05 eV under the lowest and had no chain as counted from a film that had relaxed for good. Each was kept if it stayed that low after more tests for a gain, and also after allowing for its change against plain vacancies in a cell four times as large. A gain that those tests found was also added back at any kept minimum that is nearer to its film than to every earlier one. The table's energies are r²SCAN single points at 540 eV on the search's structures. An O's lowest minimum may also be one that the search for hops came upon, and the low sites were searched hardest. The cell's lowest were relaxed again at 540 eV. A linear fit of ours, of the hybrids' energies to interatomic distances, then picked any further minima of charge +2 that a hybrid might put under the lowest, and up to three of those were converged too. One was passed over if it lay in another relaxed film, or if its own or a neighbour's undoing showed a gain in r²SCAN, or by that fit one of over half its depth in a hybrid. No value is the fit's. A formation energy has the Fermi level at the same method's conduction edge, with the atoms at rest, counts O from ½O₂ and H from ½H₂, and has Kumagai and Oba's correction for a charge's images, as the mean over the cell's converged structures at that charge. The level is the Fermi level at which the lowest forms that were found at the two charges tie, wherever they lie in the cell. It's counted from that edge, so one in the gap is negative. Lengths, charges and harmonic wavenumbers are r²SCAN's. In, Ga and Zn count as bonded to O within 2.65, 2.35 and 2.5 Å, and to H within 2.45, 2.2 and 2.25. A bond to O is broken or made if it passes that by 0.15 Å on both sides.", "film's_making": "The film is modelled by 8 cubic, periodic and stoichiometric cells of 180 atoms, with no surface and no hydrogen of their own. A learned potential cooled each from a melt, at 10 K/ps from 1,900 to 700 K, at no pressure. r²SCAN relaxed the cells to zero pressure, though a cube keeps a shear stress of about 1 GPa, and aged them: it put a vacancy (neutral, and +2) or a proton at each O, or a hydride beside each metal atom, relaxed, undid that and relaxed again, and kept any form that was over 0.04 eV lower with no O–O or metal–metal bond. A wider search can still find lower ones. A sputtered or ALD film isn't made so, and its structure may differ.", "known_errors": "In six cells of different compositions, r²SCAN's search for the ionised vacancy went on with more starts at every O, about 65% more hops and a longer anneal at 1,000 K, which lowered the lowest site in two, by 0.05 and 0.15 eV (2 and 10% of the long-range barrier). None of those cells was of lowered density. A minimum that is nearer to several relaxed films than to the first takes the greatest of their gains, which may be too much. At the search's own sites every method takes r²SCAN's gain, which the lowest has in about a third of the cells. Some of a site's depth in a hybrid may be a gain of the film's that r²SCAN lacks. The remaining tests were of defects at single sites in such films. Forms in five compositions were relaxed again in cells eight times as large, in r²SCAN at the lower cutoff and with no new search. Some bare vacancies then gave their electrons to the band, and fell by 0.4 to 1.5 eV (30% of r²SCAN's gap or more), so the small cell can hold forms that a film wouldn't. They were all three neutral ones whose filled level lay within 0.3 eV of the conduction edge, three of 13 from there to 0.7, and seven of nine at +1 within 0.6, but none of 13 deeper forms. With electrons kept at the defect, 39 levels moved by 0.05 eV (root mean square; 4% of that gap), and 81 formation energies by 0.06, but 20 others, in which more than five atoms move over 0.5 Å, by 0.18 (15%). At the same structures, 16 r²SCAN levels differed in VASP by 0.04 eV, and 40 formation energies by 0.07 (root mean squares; 3 and 5% of the gap). From each method's conduction edge, 29 levels lay on average 0.57 eV higher in r²SCAN than in the RPA with G₀W₀'s edge, and 0.40 higher in HSE06 (19 and 14% of G₀W₀'s gap). DD-PBE0's and HISS's differed from the RPA's by 2 and 5% of it (root mean squares), though their gaps are 17% wider.", "lab_check": "We found no measured thermodynamic level or formation energy of this defect in an amorphous film, so those and their trends with composition are unchecked. In crystalline ZnO, each method makes the vacancy deep, with no stable +1 charge, as is observed. Its filled level's depth there was 32% (1.0 eV) less than its absorption peak's energy in HSE06, which misses our bar of 0.8 eV, and 9 to 11% less in DD-PBE0 and HISS. With no bar set, 53 neutral vacancies' filled levels in amorphous InGaZnO₄ were compared with the mean optical depths of states in two sorts of transistor, which were put down to vacancies only by comparison with DFT. On average HSE06's were 17 and 31% too shallow, DD-PBE0's 36 and 13% too deep, and HISS's within 15%. HSE06's gap of amorphous InGaZnO₄ is 21% under measured ones, and DD-PBE0's and HISS's are 8 to 9% over.", "cell": {"name": "cell 1", "atoms": "In12 Ga60 O108", "side_Å": 12.97, "film's_density_g/cm³": 5.5, "defects_per_cm³": "5e+20"}, "table_in_r²SCAN": {"columns": "the O that was taken out and its metals; after a plain relaxation, the O whose place is vacant, the furthest move of an atom in Å and the energy; and the energy of the lowest minimum that was found with the first O's place vacant. Energies are in eV, over the table's lowest.", "rows": ["72 InGa2 72 0.9 2.17 1.93", "73 InGa2 73 1.2 0.02 0.00", "74 Ga3 74 1.5 1.48 0.71", "75 InGa2 75 1.1 1.64 1.55", "76 Ga3 76 1.3 1.78 1.78", "77 InGa2 77 1.2 1.93 1.93", "78 InGa2 78 0.7 3.14 2.43", "79 Ga3 155 2.4 1.15 none", "80 InGa2 80 0.5 3.36 3.36", "81 InGa3 81 1.1 1.27 1.27", "82 Ga3 82 1.0 2.36 2.12", "83 InGa2 83 0.6 2.13 1.99", "84 Ga3 84 1.1 1.22 1.22", "85 Ga3 83 3.0 2.13 2.95", "86 In3 73 2.6 0.02 2.66", "87 Ga3 87 1.4 1.27 0.90", "88 InGa3 88 0.8 1.65 1.65", "89 In2Ga2 89 0.9 1.48 1.33", "90 InGa2 90 1.1 1.48 1.48", "91 InGa2 73 2.7 0.02 2.30", "92 In2Ga2 155 2.4 1.15 1.96", "93 InGa2 93 1.1 2.40 2.40", "94 Ga3 94 1.6 3.26 3.26", "95 Ga3 95 1.0 2.18 2.07", "96 InGa2 96 0.9 1.44 1.05", "97 Ga3 97 0.7 2.89 2.26", "98 Ga3 98 0.8 4.00 4.00", "99 InGa2 99 1.5 1.85 1.85", "100 InGa3 100 0.7 2.34 2.34", "101 Ga3 101 1.0 2.51 2.43", "102 Ga4 102 1.0 2.78 2.78", "103 InGa2 73 3.0 0.02 none", "104 Ga3 104 1.0 2.28 1.74", "105 InGa2 105 1.3 1.54 1.54", "106 Ga3 106 0.8 1.36 1.32", "107 Ga3 73 1.5 0.02 none", "108 InGa2 108 0.8 1.01 0.94", "109 In2Ga2 109 0.9 2.38 2.07", "110 Ga2 110 1.4 1.70 1.70", "111 InGa2 111 0.9 1.52 1.46", "112 Ga3 112 0.9 1.02 0.62", "113 InGa2 113 0.7 2.27 2.27", "114 Ga3 114 0.7 2.25 0.26", "115 InGa2 115 1.0 2.98 2.98", "116 Ga4 116 0.6 1.52 1.11", "117 Ga3 117 1.3 2.49 2.46", "118 Ga3 118 0.9 1.89 1.89", "119 Ga3 119 1.2 2.18 1.12", "120 InGa2 73 2.8 0.02 none", "121 Ga3 121 0.5 1.91 0.43", "122 Ga3 122 0.9 1.07 0.85", "123 InGa2 123 0.9 4.78 4.78", "124 Ga3 124 0.7 2.96 2.85", "125 Ga3 125 0.5 1.44 1.01", "126 InGa2 126 0.9 3.09 2.50", "127 Ga3 127 1.0 1.10 1.10", "128 Ga4 128 1.1 1.80 1.45", "129 Ga3 129 1.3 0.72 0.62", "130 InGa3 170 1.4 0.96 1.08", "131 InGa2 131 0.9 3.03 2.19", "132 Ga3 132 1.2 2.45 2.30", "133 Ga4 136 2.4 1.33 1.92", "134 InGa2 134 0.9 2.66 2.04", "135 Ga3 135 0.8 2.02 2.02", "136 Ga3 136 0.8 1.33 1.33", "137 Ga3 137 1.4 0.70 0.32", "138 Ga3 138 1.2 1.55 1.55", "139 Ga3 139 0.4 1.45 1.45", "140 Ga3 140 0.6 2.39 1.87", "141 InGa2 141 1.5 1.74 1.74", "142 In2Ga 142 0.8 2.11 2.11", "143 Ga3 143 1.2 2.08 2.08", "144 InGa2 144 1.2 2.10 1.33", "145 In2Ga2 154 2.1 1.32 1.47", "146 In2Ga 146 1.3 1.50 1.02", "147 InGa2 147 0.9 1.91 1.89", "148 Ga3 148 0.9 2.30 1.94", "149 Ga3 149 0.8 2.33 2.09", "150 InGa2 150 0.6 2.84 2.59", "151 Ga3 151 0.6 1.41 1.14", "152 Ga3 152 1.2 2.79 2.67", "153 Ga3 153 1.1 2.92 2.92", "154 In2Ga2 154 0.8 1.32 1.20", "155 InGa3 155 0.8 1.15 1.08", "156 Ga3 156 1.1 2.61 2.61", "157 Ga3 157 0.8 2.98 2.98", "158 InGa2 158 1.2 3.36 3.36", "159 In2Ga 159 0.7 2.34 2.34", "160 InGa2 160 0.8 1.56 1.56", "161 InGa2 161 0.8 2.66 2.60", "162 In2Ga2 162 1.0 2.39 2.31", "163 Ga3 163 1.0 0.63 0.40", "164 InGa2 164 0.3 1.79 1.63", "165 Ga3 165 0.9 1.42 1.41", "166 InGa2 166 0.6 1.78 1.78", "167 In2Ga 167 1.2 1.43 1.19", "168 InGa2 168 0.6 3.49 1.97", "169 InGa2 169 1.1 1.76 1.76", "170 Ga3 170 1.0 0.96 0.87", "171 Ga3 171 1.2 2.66 2.06", "172 InGa2 172 1.1 3.69 3.69", "173 Ga3 173 0.8 3.28 3.28", "174 InGa2 174 0.8 2.09 2.09", "175 Ga3 83 2.5 1.99 none", "176 Ga3 176 1.2 2.53 2.53", "177 Ga3 177 0.8 1.71 1.71", "178 In2Ga2 178 0.6 2.66 2.66", "179 Ga3 179 0.8 3.23 3.23"], "after_a_plain_relaxation": {"mean_eV": 1.95, "standard_deviation_eV": 0.89, "mean_by_metals_eV": {"InGa3": "1.48 at 5 sites", "In2Ga2": "1.82 at 7 sites", "In2Ga": "1.85 at 4 sites", "Ga4": "1.86 at 4 sites", "Ga3": "1.97 at 50 sites", "InGa2": "2.09 at 36 sites"}}}, "cell's_gap_eV": {"r²SCAN": 2.09, "HSE06": 3.2, "DD-PBE0": 4.38, "HISS": 4.18, "HSE06, relaxed": 3.23}, "lowest_at_charge_+2": [{"site": "O 73 (InGa2)", "its_metals_in_the_perfect_film_(and_how_many_O_each_has)": "Ga at 1.90 Å (5 O), Ga at 1.90 Å (5 O), In at 2.14 Å (5 O)", "film's_change": {"furthest_move": "O by 1.16 Å", "move_over_0.5_Å": "2 O and 1 Ga", "bonds_broken": "1 In–O and 2 Ga–O", "bonds_made": "2 In–O and 1 Ga–O"}, "atoms_within_3.5_Å_xyz": "O 0.65 1.31 -0.52; Ga 1.95 0.53 0.50; Ga -0.14 0.73 -2.04; In -0.63 0.67 2.19; O -0.53 -1.44 1.98; O -1.81 1.69 0.89; O 0.10 -1.00 -2.49; O 2.48 -1.24 -0.06; O 1.39 1.07 2.17; O -2.75 -0.36 -1.57; Ga -0.54 -2.59 -1.91; O -1.51 1.96 -2.24; In -0.96 3.20 -0.28; O -1.04 -3.25 -0.24; Ga -1.90 -2.62 1.29", "formation_energy_eV": {"r²SCAN": 2.62, "HSE06": 2.88, "DD-PBE0": 3.93, "HISS": 3.92, "HSE06, relaxed": 2.94}}, {"site": "O 73 (InGa2)", "its_metals_in_the_perfect_film_(and_how_many_O_each_has)": "Ga at 1.90 Å (5 O), Ga at 1.90 Å (5 O), In at 2.14 Å (5 O)", "film's_change": {"furthest_move": "O by 1.18 Å", "move_over_0.5_Å": "1 O", "bonds_broken": "1 Ga–O", "bonds_made": "1 In–O"}, "atoms_within_3.5_Å_xyz": "O 0.64 1.29 -0.51; Ga 1.95 0.50 0.50; Ga -0.16 0.72 -2.03; In -0.61 0.69 2.18; O -0.50 -1.43 1.97; O -1.80 1.70 0.89; O 0.17 -1.01 -2.48; O 2.49 -1.25 -0.07; O 1.41 1.05 2.18; O -2.72 -0.34 -1.59; Ga -0.48 -2.61 -1.95; O -1.51 1.97 -2.22; In -0.97 3.19 -0.32; O -1.05 -3.20 -0.26; Ga -1.88 -2.59 1.30", "formation_energy_eV": {"r²SCAN": 2.64, "HSE06": 2.89, "DD-PBE0": 3.94, "HISS": 3.91, "HSE06, relaxed": 2.95}}], "lowest_at_charge_0,_from_226_starts": [{"site": "O 153 (Ga3)", "trapped_electrons": {"of_the_highest_filled_level": "Ga with 3 O has 20% (and gains 0.64 e), Ga with 3 O has 16% (and gains 0.55 e)", "closest_of_those_metals": "Ga–Ga at 2.46 Å, against 3.16 in the perfect film"}, "film's_change": {"furthest_move": "Ga by 0.43 Å"}, "atoms_within_3.5_Å_xyz": "Ga -1.17 0.71 0.53; Ga 0.99 -0.17 1.33; O -1.63 0.60 -1.34; Ga -0.45 -0.58 -2.29; O 0.41 -1.96 -1.34; O 2.18 1.31 1.29; O -0.39 -2.51 1.59; O 0.51 2.87 -0.71; O 2.17 -1.65 1.30; O -2.90 0.17 1.06; O -1.32 2.58 1.10; O 0.58 0.70 -3.16; O 0.70 -0.52 3.22; Ga -0.22 -3.43 0.03; Ga 2.21 2.67 0.02", "formation_energy_eV": {"r²SCAN": 3.09, "HSE06": 2.98, "DD-PBE0": 3.09, "HISS": 3.42, "HSE06, relaxed": 2.97}}, {"site": "O 164 (InGa2)", "trapped_electrons": {"of_the_highest_filled_level": "In with 4 O has 22% (and gains 0.71 e), Ga with 4 O has 16% (and gains 0.45 e)", "closest_of_those_metals": "In–Ga at 2.64 Å, against 3.44 in the perfect film"}, "film's_change": {"furthest_move": "In by 0.80 Å", "move_over_0.5_Å": "1 In", "bonds_broken": "1 In–O"}, "atoms_within_3.5_Å_xyz": "In 0.20 1.41 0.30; Ga 1.44 -0.64 -0.80; Ga -1.53 -0.88 -1.17; O -1.95 -1.33 0.61; O -0.01 -0.92 -2.29; O -1.00 1.38 2.04; O 2.40 -1.16 0.82; O 0.03 2.24 -1.79; O 0.05 -1.57 2.53; O -2.38 0.71 -1.73; Ga 0.04 0.21 3.02; O 1.63 0.99 2.37; O 2.60 0.59 -1.66; O 2.00 -2.36 -1.37; O -0.67 -3.23 -1.05", "formation_energy_eV": {"r²SCAN": 3.2, "HSE06": 2.96, "DD-PBE0": 3.06, "HISS": 3.37, "HSE06, relaxed": 2.96}}], "level_(+2/0)_from_the_conduction_edge_eV": {"r²SCAN": 0.24, "HSE06": 0.04, "DD-PBE0": -0.44, "HISS": -0.27, "HSE06, relaxed": 0.01}, "methods_agree_on_its_sign": false, "notes": ["The defect was undone at 58 minima of charge +2, and the film gained under 0.05 eV at each."], "run_times": ["rough r²SCAN relaxations of a search, in our DFT code, 137 runs (179 to 180 atoms): 7 to 65 s each on one H200.", "relaxations with a learned potential, and not DFT, 2 runs (179 atoms): 66 to 94 s each on one shared H100.", "anneals by molecular dynamics, and relaxations with a learned potential, and not DFT, 2 runs (179 atoms): 270 to 301 s each on one shared H100.", "r²SCAN single points at the search's sites, with the search for lower states, in our DFT code, 7 runs (179 atoms): 50 to 105 s each on one H200.", "r²SCAN relaxation and single point, in our DFT code, 8 runs (179 to 180 atoms): 11 to 20 s each on one H200.", "single points in HSE06, DD-PBE0, HISS, with the search for lower states, in our DFT code, 19 runs (179 to 180 atoms): 35 to 53 s each on one H200.", "HSE06 relaxation and single point, in our DFT code, 8 runs (179 to 180 atoms): 19 to 28 s each on one H200.", "single points in r²SCAN, HSE06, DD-PBE0, HISS, with the search for lower states, in our DFT code (180 atoms): 135 s on one H200.", "single points in HSE06, with the search for lower states, in our DFT code (180 atoms): 35 s on one H200.", "the whole cell's rough r²SCAN force constants, by finite differences, in our DFT code, 15 runs (179 atoms): 115 to 164 s each on one H200.", "r²SCAN saddle search and single point, in our DFT code, 11 runs (179 atoms): 12 to 16 s each on one H200.", "HSE06 saddle search and single point, in our DFT code, 11 runs (179 atoms): 22 to 43 s each on one H200.", "the molecule O₂ in each method, in our DFT code (2 atoms): 52 s on one H200."]}